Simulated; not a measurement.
{"material": "amorphous Y₀.₈Zr₀.₂O₁.₁₆N₀.₂₉ on 4H-SiC", "family": "amorphous insulators on GaN and silicon carbide", "design": {"channel": "4H-SiC", "host": "Y", "guest": "Zr", "share": 0.2, "nitrogen": 0.2}, "what": "one cell of amorphous Y₀.₈Zr₀.₂O₁.₁₆N₀.₂₉", "formula": "Y32Zr8N12O46", "method": "Quenched from the melt with the learned potential PET-MAD, which also gave the vibrations, and relaxed with its cell in r²SCAN (our DFT code). The gap with vibrations is from one snapshot, so its difference from the gap at rest is noisy. A gap is at Γ. It passes over one filled level for every 20 anions, and up to as many empty ones that are spread over fewer than ten atoms. The optical permittivity is from r²SCAN in VASP.", "check_against_measurements": {"summary": "Barriers for holes were compared with 18 photoemission values from three groups, mostly of simple oxides on GaN. A change of insulator within one group's values was 0.63 eV off, against 1.03 eV for predicting no change, but among the metal oxides alone it was hardly better than predicting no change. Barriers for electrons failed the same check (1.6 eV off, no better than no change), and oxynitrides, the interface's own dipole and the other properties are unchecked.", "properties": {"barrier for holes": {"bar": "missed, with an error in a change of 0.63 eV, where 0.5 was allowed and predicting no change gives 1.03", "least_change_taken_as_resolved": "0.65 eV"}}, "failed": {"barrier for electrons": "an error in a change of 1.63 eV, against a bar of 0.50 and 1.60 for predicting no change"}}, "known_limit": "Against 12 measured cases on GaN and SiC, ten of this method's conduction edges were within about 0.8 eV, as often high as low. MgO's was about 3 eV too low, and that of an oxide of Al and Ti 1.5 eV too high. So a change in the barrier for electrons between insulators was no better than predicting none.", "caveats": ["By our own rule, a cell is partly crystallised if its cations' strongest Bragg peak is over half a perfect crystal's. Glassy ones have 0.15 to 0.4 of it, and some lie between.", "The hybrid's gaps of these glasses can miss those of real films by about 2 eV either way. Silica's is 9.9 eV against a measured 8.9 (Afanas'ev and Stesmans, 2000), and MgO's barriers on GaN are 2.3 eV for holes and 0.1 for electrons, against a measured 1.2 and 2.8 (Supardan and colleagues, 2019)."], "quench_ps": 13.8, "partly_crystallised": true, "density_g_cm3": 4.946, "optical_permittivity_zz": 4.399, "gap_ev": {"r2scan": 2.632, "hse06": 3.386, "dielectric_dependent_pbe0": 3.944, "dielectric_dependent_pbe0_with_vibrations": 4.008}, "cations": {"Y": {"anions_around": 5.906, "median_bond_angstrom": 2.304}, "Zr": {"anions_around": 5.5, "median_bond_angstrom": 2.119}}, "largest_force_left_ev_angstrom": 0.048, "structure_from_learned_potential": {"lattice_angstrom": [[11.459, 0.0, 0.0], [0.0, 11.459, 0.0], [0.0, 0.0, 11.459]], "sites_fractional": [["O", 0.9488, 0.8908, 0.6019], ["Y", 0.423, 0.7036, 0.1537], ["Y", 0.2253, 0.437, 0.1815], ["N", 0.8623, 0.1087, 0.7198], ["Y", 0.4909, 0.9977, 0.6186], ["Y", 0.011, 0.4732, 0.8691], ["O", 0.8582, 0.3801, 0.8208], ["O", 0.9757, 0.0881, 0.9636], ["Y", 0.029, 0.9945, 0.7851], ["O", 0.7483, 0.8229, 0.4282], ["O", 0.0736, 0.8062, 0.3116], ["O", 0.4684, 0.3572, 0.5048], ["O", 0.2023, 0.5418, 0.0129], ["N", 0.4574, 0.0835, 0.9735], ["Zr", 0.1736, 0.9164, 0.1884], ["Y", 0.4527, 0.4694, 0.6558], ["O", 0.3597, 0.624, 0.7984], ["O", 0.3038, 0.8232, 0.2775], ["O", 0.7636, 0.344, 0.0822], ["Y", 0.0254, 0.7202, 0.6601], ["Zr", 0.3388, 0.9791, 0.911], ["Y", 0.2033, 0.7081, 0.9148], ["N", 0.5481, 0.8454, 0.2196], ["O", 0.882, 0.6306, 0.7693], ["O", 0.4201, 0.1335, 0.7345], ["Zr", 0.9478, 0.2392, 0.6185], ["O", 0.4626, 0.5886, 0.0055], ["O", 0.6248, 0.3267, 0.3498], ["O", 0.5368, 0.1336, 0.2061], ["Y", 0.9256, 0.4687, 0.4221], ["N", 0.6819, 0.1159, 0.9043], ["Y", 0.8465, 0.226, 0.9161], ["O", 0.8845, 0.8902, 0.8856], ["Y", 0.6173, 0.4781, 0.0528], ["N", 0.6649, 0.9164, 0.6661], ["O", 0.3141, 0.5642, 0.538], ["O", 0.7671, 0.0532, 0.1519], ["Y", 0.0855, 0.9452, 0.485], ["Y", 0.9873, 0.6851, 0.1867], ["O", 0.3496, 0.814, 0.9961], ["Zr", 0.4425, 0.8937, 0.3592], ["Y", 0.6005, 0.9857, 0.0769], ["Y", 0.3453, 0.4539, 0.9185], ["O", 0.8441, 0.5802, 0.28], ["Y", 0.1911, 0.6671, 0.3944], ["Y", 0.4716, 0.4687, 0.3415], ["O", 0.4074, 0.8805, 0.7673], ["Y", 0.8211, 0.7137, 0.9361], ["O", 0.119, 0.0856, 0.6229], ["O", 0.1969, 0.083, 0.8652], ["Y", 0.717, 0.2241, 0.2218], ["Zr", 0.7428, 0.9764, 0.8144], ["O", 0.6518, 0.8493, 0.9312], ["N", 0.4731, 0.8122, 0.5106], ["O", 0.1278, 0.8272, 0.794], ["N", 0.5962, 0.348, 0.7284], ["Y", 0.9142, 0.9607, 0.0891], ["Y", 0.2373, 0.1957, 0.7208], ["O", 0.0764, 0.5334, 0.2666], ["Y", 0.7408, 0.4915, 0.7389], ["N", 0.5017, 0.3325, 0.9862], ["O", 0.584, 0.6163, 0.6867], ["Y", 0.645, 0.7547, 0.5706], ["O", 0.8822, 0.3023, 0.2971], ["Y", 0.3307, 0.7442, 0.6392], ["O", 0.3883, 0.0411, 0.4409], ["Y", 0.7915, 0.9931, 0.5308], ["Y", 0.4661, 0.2009, 0.3745], ["Zr", 0.4124, 0.2218, 0.0931], ["Y", 0.164, 0.4603, 0.6141], ["Y", 0.9346, 0.4167, 0.1435], ["Y", 0.1227, 0.1764, 0.0487], ["O", 0.0666, 0.3195, 0.471], ["O", 0.5793, 0.5834, 0.22], ["N", 0.38, 0.326, 0.2493], ["O", 0.6793, 0.5885, 0.9118], ["Y", 0.7087, 0.7309, 0.2649], ["O", 0.0466, 0.5799, 0.5175], ["N", 0.0575, 0.0484, 0.2353], ["Y", 0.6582, 0.2895, 0.5464], ["N", 0.1792, 0.7941, 0.5415], ["N", 0.8323, 0.3748, 0.5699], ["O", 0.0863, 0.8235, 0.0693], ["O", 0.9414, 0.579, 0.0236], ["Y", 0.5213, 0.7128, 0.8647], ["O", 0.9281, 0.1183, 0.4673], ["O", 0.1273, 0.5797, 0.7592], ["O", 0.0046, 0.3272, 0.9944], ["O", 0.6224, 0.1071, 0.5], ["Zr", 0.0211, 0.2038, 0.3357], ["O", 0.2612, 0.0378, 0.0922], ["O", 0.076, 0.3185, 0.7209], ["Zr", 0.5436, 0.2153, 0.848], ["O", 0.0945, 0.2978, 0.205], ["O", 0.2649, 0.3047, 0.0244], ["O", 0.3285, 0.5803, 0.271], ["O", 0.8302, 0.7876, 0.1269], ["O", 0.3083, 0.3787, 0.7396]]}, "structure_after_r2scan": {"lattice_angstrom": [[11.87, -0.01, 0.074], [-0.01, 11.113, -0.114], [0.074, -0.114, 11.401]], "sites_fractional": [["O", 0.9524, 0.8798, 0.601], ["Y", 0.3979, 0.7032, 0.1374], ["Y", 0.2243, 0.4435, 0.1874], ["N", 0.859, 0.0992, 0.7187], ["Y", 0.5016, 0.9935, 0.6141], ["Y", 0.0086, 0.4636, 0.853], ["O", 0.8724, 0.3497, 0.7923], ["O", 0.9715, 0.0931, 0.9627], ["Y", 0.0247, 0.9968, 0.7901], ["O", 0.7492, 0.8157, 0.4162], ["O", 0.079, 0.822, 0.3229], ["O", 0.4713, 0.3462, 0.5017], ["O", 0.2492, 0.5787, 0.0436], ["N", 0.4491, 0.0728, 0.9751], ["Zr", 0.177, 0.9294, 0.1841], ["Y", 0.4613, 0.4572, 0.6569], ["O", 0.3965, 0.6042, 0.777], ["O", 0.2944, 0.8315, 0.2795], ["O", 0.7629, 0.3548, 0.0734], ["Y", 0.0359, 0.7182, 0.6691], ["Zr", 0.3344, 0.9721, 0.9019], ["Y", 0.1508, 0.7147, 0.9502], ["N", 0.5367, 0.8437, 0.2138], ["O", 0.8971, 0.6121, 0.7753], ["O", 0.4122, 0.1164, 0.7387], ["Zr", 0.9428, 0.2443, 0.6294], ["O", 0.4779, 0.6068, 0.992], ["O", 0.6218, 0.3283, 0.3485], ["O", 0.5386, 0.146, 0.1916], ["Y", 0.9314, 0.4724, 0.4269], ["N", 0.6723, 0.1108, 0.9006], ["Y", 0.8364, 0.2218, 0.9206], ["O", 0.8852, 0.8852, 0.8826], ["Y", 0.6073, 0.4766, 0.0476], ["N", 0.6674, 0.8995, 0.6661], ["O", 0.3202, 0.5557, 0.5318], ["O", 0.7631, 0.0623, 0.1397], ["Y", 0.0871, 0.9454, 0.4922], ["Y", 0.9782, 0.7025, 0.2095], ["O", 0.2915, 0.8384, 0.0224], ["Zr", 0.4371, 0.8832, 0.3586], ["Y", 0.5977, 0.9896, 0.0707], ["Y", 0.3454, 0.4691, 0.9146], ["O", 0.8454, 0.5773, 0.2766], ["Y", 0.192, 0.6726, 0.3974], ["Y", 0.4618, 0.4767, 0.3488], ["O", 0.4168, 0.8637, 0.778], ["Y", 0.8283, 0.7091, 0.9394], ["O", 0.1111, 0.0878, 0.6318], ["O", 0.1947, 0.083, 0.8738], ["Y", 0.7145, 0.2346, 0.2147], ["Zr", 0.7443, 0.9691, 0.812], ["O", 0.6614, 0.8418, 0.9305], ["N", 0.4746, 0.8013, 0.5114], ["O", 0.1238, 0.8303, 0.8071], ["N", 0.6017, 0.3332, 0.7253], ["Y", 0.9127, 0.9677, 0.0929], ["Y", 0.2379, 0.1902, 0.7243], ["O", 0.0769, 0.5503, 0.2721], ["Y", 0.7488, 0.4775, 0.7346], ["N", 0.4874, 0.3341, 0.9792], ["O", 0.6095, 0.5979, 0.6706], ["Y", 0.6454, 0.7426, 0.553], ["O", 0.8773, 0.3048, 0.2922], ["Y", 0.3341, 0.7353, 0.644], ["O", 0.4021, 0.0384, 0.445], ["Y", 0.7997, 0.9852, 0.5326], ["Y", 0.4695, 0.2, 0.3658], ["Zr", 0.3965, 0.2186, 0.0935], ["Y", 0.1754, 0.4557, 0.6115], ["Y", 0.9328, 0.4289, 0.1444], ["Y", 0.1161, 0.1878, 0.0489], ["O", 0.0612, 0.3222, 0.4716], ["O", 0.5735, 0.5736, 0.2192], ["N", 0.3741, 0.3282, 0.2513], ["O", 0.6938, 0.5767, 0.9086], ["Y", 0.6951, 0.7282, 0.2524], ["O", 0.0558, 0.5781, 0.5256], ["N", 0.0474, 0.0568, 0.2221], ["Y", 0.6616, 0.2849, 0.5355], ["N", 0.1852, 0.7968, 0.5535], ["N", 0.8304, 0.3761, 0.5633], ["O", 0.0663, 0.8358, 0.0829], ["O", 0.978, 0.5988, 0.0207], ["Y", 0.5472, 0.7053, 0.8424], ["O", 0.9281, 0.1156, 0.4694], ["O", 0.1434, 0.5766, 0.7746], ["O", 0.9939, 0.3338, 0.9917], ["O", 0.6324, 0.0963, 0.5015], ["Zr", 0.0109, 0.2056, 0.3336], ["O", 0.2619, 0.0774, 0.1234], ["O", 0.082, 0.3211, 0.7193], ["Zr", 0.5361, 0.2095, 0.847], ["O", 0.0844, 0.3119, 0.2057], ["O", 0.2574, 0.3199, 0.0246], ["O", 0.3282, 0.5885, 0.278], ["O", 0.8254, 0.787, 0.128], ["O", 0.3116, 0.3719, 0.736]]}, "run_times": ["r²SCAN and HSE06 on the channel's crystal in our DFT code (8 atoms): 8 s on 16 vCPUs (Intel Xeon).", "melt, quench and vibrations of the glass with PET-MAD, 6 runs (98 atoms): 1,208 to 3,097 s each on 4 vCPUs (AMD EPYC).", "r²SCAN relaxation of the glass in our DFT code, 6 runs (98 atoms): 235 to 694 s each on 16 vCPUs (Intel Xeon).", "levels of the glass in our DFT code, once with HSE06 and twice with dielectric-dependent PBE0, 6 runs (98 atoms): 285 to 454 s each on 16 vCPUs (AMD EPYC, Intel Xeon).", "melt and quench of the insulator on the channel with PET-MAD, 10 runs (277 atoms): 900 to 1,096 s each on 16 vCPUs (AMD EPYC, Intel Xeon).", "r²SCAN relaxation of the stack in our DFT code, 10 runs (373 atoms): 287 to 965 s each on 16 vCPUs (Intel Xeon)."]}